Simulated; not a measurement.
{"formula": "GdYCu2O4", "space_group": "P-3m1", "property": "Bader charges", "method": {"name": "r²SCAN, with Bader's analysis of the density", "program": "our DFT code", "known_error": "In our tests on over 100 crystals, our DFT code's and VASP's mean charges of an element differed by 0.01 e in the median, and by about 0.3 e at most, in perchlorates, where our DFT code's match a calculation with all the electrons."}, "notes": ["A Bader charge is not an oxidation state: in a salt it's usually smaller, and in an alloy it also counts how the atoms share the space.", "Our own script averages the atoms' charges, and gives any maximum of the density on a bond between two like atoms of a non-metal or metalloid to those atoms.", "The remaining notes are on the crystal's structure and ground state.", "r²SCAN binds monovalent Cu in oxides too weakly against divalent Cu and the metal, by about 0.1 eV for each Cu atom in our test against measurement. So it makes Cu₂O unstable against CuO and Cu, though the real one is stable.", "The gap in r²SCAN is typically 20 to 30% too narrow, by our tests.", "r²SCAN can choose the wrong magnetic order, or give one to a crystal that really has none."], "values": {"mean_charges_e": {"Gd": 2.14, "Y": 2.24, "Cu": 0.54, "O": -1.37}, "mean_basin_volumes_Å3": {"Gd": 14.8, "Y": 12.9, "Cu": 19.7, "O": 14.6}}, "structure": {"cell": {"a": 3.572, "c": 11.332}, "sites": [["Gd", "1a", 0, 0, 0], ["Y", "1b", 0, 0, 0.5], ["Cu", "2d", "1/3", "2/3", 0.2519], ["O", "2d", "1/3", "2/3", 0.0926], ["O", "2d", "1/3", "2/3", 0.4113]], "relaxed_in": "r²SCAN", "starting_structure": "a calculated one from the Open Quantum Materials Database"}, "ground_state": {"method": "r²SCAN", "program": "our DFT code", "energy_above_hull_meV_per_atom": 23, "magnetic_order": "antiferromagnetic"}, "run_times": {"this_property": ["Our DFT code, r²SCAN single point with Bader charges (32 atoms, 144 k-points, spin-polarised): 1.9 min on 16 vCPUs (Intel Xeon)."]}}